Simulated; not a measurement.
{"formula": "ZrIn2", "space_group": "I4_1/amd", "property": "surface energy and work function", "of": {"face": "(1 0 1)", "termination": "In, with In at 0.38 Å, In at 0.77 Å and Zr at 1.13 Å beneath it as cut"}, "method": {"name": "r²SCAN on a slab", "program": "dft", "known_error": "In our r²SCAN tests, work functions were 0.2 eV too low on average and up to 0.7 (37 faces of 16 crystals), and five elements' mean surface energies within 21% of measurement; compounds' are untested."}, "notes": ["The surface stress is rough: in our test on one face of a metal, it went from 0.8 to 1.9 N/m with the mesh and the thickness.", "The cut breaks 22.9 Zr–In (3.04 to 3.20 Å), 18.0 In–In (2.99 to 3.27 Å) and 1.6 Zr–Zr (3.42 Å) bonds per nm², for the two new faces together.", "The slab is bare and stoichiometric. A learned potential (PET-OMat) chose its cut and starting positions, from which r²SCAN relaxed it. A reconstruction may have been missed, and no other thickness was tried."], "values": {"surface_energy_J_per_m2": 1.25, "work_function_eV": 4.14, "tensile_surface_stress_averaged_over_directions_N_per_m": 2.0, "outer_atoms_move_out_from_slab_middle_A": {"In": -0.2}}, "structure": {"origin_choice": 2, "cell": {"a": 4.406, "c": 27.369}, "sites": [["Zr", "8e", 0, 0.25, 0.2979], ["In", "8e", 0, 0.25, 0.1246], ["In", "8e", 0, 0.25, 0.787]], "relaxed_in": "r²SCAN", "starting_structure": "a calculated one from the Materials Project", "slab": {"atoms": 36, "thickness_A": 13.1, "surface_cell": {"a": 4.41, "b": 14.03, "gamma": 99.0}}}, "ground_state": {"method": "r²SCAN", "program": "dft", "energy_above_hull_meV_per_atom": 0, "magnetic_order": "none"}, "run_times": {"this_property": ["The learned potential PET-OMat, first guess at the structure, which DFT may not use (12 atoms): 14 s on 4 vCPUs (AMD EPYC).", "The learned potential PET-OMat, screening and relaxations of candidate slabs, 3 runs (at most 112 atoms): from 32 s (1 face) to 2.0 min (14 faces) on 16 vCPUs, summing to 3.5 min.", "r²SCAN relaxation in a fixed cell (48 atoms, 18 k-points, cell with vacuum, 5 steps): 4 s on one H100 GPU.", "r²SCAN single point, 2 runs: 2.0 min (12 atoms, 845 k-points) and 2.9 min (48 atoms, 36 k-points, cell with vacuum) on 4 vCPUs (Intel Xeon).", "r²SCAN single point (12 atoms, 936 k-points): 5 s on one H100 GPU.", "r²SCAN relaxation in a fixed cell, 2 runs (cell with vacuum): 11 s (12 atoms, 81 k-points, 4 steps) and 72 s (36 atoms, 27 k-points, 6 steps) on 16 vCPUs (AMD EPYC).", "r²SCAN single point, 3 runs: from 14 s (12 atoms, 169 k-points, cell with vacuum) to 66 s (36 atoms, 52 k-points, cell with vacuum) on 16 vCPUs (AMD EPYC), summing to 1.8 min.", "Together these used 2.1 vCPU-hours and 9 s of an H100.", "These runs were for 3 cuts of its faces together."]}}